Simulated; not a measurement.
{"material": "Ti₅Ge₃ on ZnTe(110)", "family": "semiconductors under one contact", "design": {"semiconductor": "ZnTe", "face": "(110)", "contact": "Ti5Ge3"}, "name": "Ti₅Ge₃ on ZnTe(110)", "semiconductor": "ZnTe", "semiconductor_face": "(110)", "contact": "Ti5Ge3", "contact_structure": "Mn₅Si₃ type", "contact_space_group": "P6_3/mcm", "spin": "none, so any magnetic order is left out", "terminating_element": null, "segregated_element": null, "method": "Periodic cells of alternating semiconductor and contact, each with two interfaces and its own orientation of the contact, which takes the strain. The learned potential PET-MAD chose each cell's endings and arrangement. Our DFT code then relaxed all but the semiconductor's middle in r²SCAN (PAW, 480 eV). A barrier joins r²SCAN's Fermi level to the bulk's HSE06 band edges through the electrostatic potential in that middle, with spin–orbit coupling in the valence edge. It and the interface energy are means of the cell's two interfaces. The interface energy is against the bulk semiconductor and the strained contact, whose strain energy is the learned potential's, at the chemical potentials given, which are in the middle of any range that is left free, and against the pure element for any added atoms. That with no reservoir has each cell at the potentials that favour it least, of those that the two crystals allow. A relaxation has settled once its forces are under 0.12 eV/Å and the next step promises under 0.03 eV, or once they are under 0.35 eV/Å and two steps have gained under 0.03 eV.", "check_against_measurements": {"summary": "The calculated electron barriers were compared with 84 published values, for cleanly laid metals and a few silicides on 16 semiconductors, and their difference between two semiconductors under one contact was 0.42 eV off (root mean square), or 0.38 eV without two partly finished cases. Diamond, SiC, GaN and ZnO were then set aside, as their barriers had been 0.6 to 1.2 eV off in separate checks of changing the contact, and on the other eleven it was 0.30 eV off, against 0.58 eV for predicting none, with barriers that were 0.16 eV too low on average, and nearly 0.4 eV on ZnS, ZnTe and CdTe. The difference between two contacts on one III–V crystal was worse than predicting none, and so was that between two nitrides or other such compounds on Si or Ge. On Ge, counting a later comparison, six of the seven contacts that were calculated under 0.35 eV measure 0.49 to 0.60. The ordered alloys, InAs, GaSb, AlSb, AlP, BP, BAs, BeTe, CdSe, the polar faces of CdS, compound contacts on any of these but Si and Ge, hole barriers, interface energies and the effect of changing the face are unchecked.", "properties": {"electron barrier": {"bar": "missed, with an error in a change of 0.42 eV, against a bar of 0.40 and 1.50 for predicting no change, once two partly finished cases are counted", "least_change_taken_as_resolved": "0.45 eV"}}, "failed": {"a barrier's change between two contacts on one III–V crystal": "an error in a change of 0.22 eV, against a bar of 0.40 and 0.17 for predicting no change", "a barrier's change between two nitrides or other such compounds on Si or Ge": "an error in a change of 0.36 eV, against a bar of 0.40 and 0.26 for predicting no change"}}, "notes": ["with one cell, the barrier is that of the arrangement found, and another search could give a different one", "every interface is clean and at 0 K; the search lets the outer 3 to 4 Å of each crystal mix, which for a reactive metal can take up most or all of the contact, as that may be only 11 Å thick", "the search is short and can miss the lowest arrangement, and the barriers have no image lowering or band bending", "the k-mesh is shifted to leave out the zone's centre, so states at a band's very edge aren't sampled; a negative barrier means that the Fermi level lies in the band, and its size is rough", "VASP supplied the band edges' small steps from the k-mesh to the true extrema, and the spin–orbit shift"], "caution": "Some of these results are doubtful; see the notes after them.", "electron_barrier_eV": 0.86, "hole_barrier_eV": 1.1, "hse06_band_gap_eV": 1.96, "interface_energy_J_per_m2": 0.87, "interface_energy_with_no_reservoir_J_per_m2": 1.38, "values_are": "means over the cells", "cells_without_a_result": 0, "barrier_standard_error_eV": 0.14, "barrier_standard_error_is": "from the 0.14 eV by which such a contact's cells usually scatter", "chemical_potentials_against_the_elements_eV": {"Zn": -0.57, "Te": -0.57, "Ti": -0.61, "Ge": -1.01}, "cells": [{"contact_face": "(10-10)", "contact_strains_percent": [1.9, -0.8], "area_angstrom2": 79.3, "formula": "Ge32Te37Ti58Zn33", "electron_barrier_eV": 0.86, "hole_barrier_eV": 1.1, "interface_energy_J_per_m2": 0.87, "k_mesh": [4, 4, 1], "largest_force_eV_per_angstrom": 0.051, "relaxation_settled": true, "thickest_mixed_layer_angstrom": 0.0, "contact_atoms": 90, "contact_atoms_over_3.6_angstrom_from_the_semiconductors": 70, "structure_from_the_learned_potential": {"lattice_angstrom": [[4.324, 6.115, 0.0], [-8.647, 6.115, 0.0], [-0.226, -2.133, 44.45]], "species": ["Ti", "Ti", "Ti", "Ti", "Ti", "Ti", "Ti", "Ti", "Ge", "Ge", "Ge", "Ge", "Ge", "Ge", "Ge", "Ge", "Ti", "Ti", "Ti", "Ti", "Ti", "Ti", "Ti", "Ti", "Ti", "Te", "Te", "Te", "Zn", "Te", "Te", "Te", "Te", "Zn", "Zn", "Zn", "Zn", "Te", "Te", "Zn", "Zn", "Te", "Te", "Te", "Te", "Zn", "Zn", "Zn", "Te", "Te", "Te", "Zn", "Zn", "Zn", "Te", "Te", "Te", "Zn", "Zn", "Zn", "Te", "Te", "Te", "Zn", "Zn", "Zn", "Te", "Te", "Te", "Zn", "Zn", "Zn", "Te", "Te", "Te", "Zn", "Zn", "Zn", "Te", "Zn", "Zn", "Te", "Te", "Zn", "Zn", "Zn", "Zn", "Te", "Te", "Te", "Te", "Te", "Te", "Zn", "Zn", "Ti", "Ti", "Ti", "Ti", "Ti", "Ti", "Ti", "Ti", "Ti", "Ge", "Ge", "Ge", "Ge", "Ge", "Ge", "Ge", "Ge", "Ti", "Ti", "Ti", "Ti", "Ti", "Ti", "Ti", "Ti", "Ge", "Ge", "Ge", "Ge", "Ti", "Ti", "Ti", "Ti", "Ti", "Ti", "Ti", "Ti", "Ti", "Ti", "Ti", "Ti", "Ge", "Ge", "Ge", "Ge", "Ge", "Ge", "Ge", "Ge", "Ti", "Ti", "Ti", "Ti", "Ti", "Ti", "Ti", "Ti", "Ge", "Ge", "Ge", "Ge", "Ti", "Ti", "Ti", "Ti"], "cartesian_positions_angstrom": [[0.786, 8.505, -17.51], [-0.294, 2.398, -17.485], [-4.613, 5.45, -17.488], [-3.556, 11.532, -17.479], [-1.915, 6.975, -16.939], [-4.087, 8.505, -16.924], [2.402, 3.905, -16.91], [0.246, 5.427, -16.908], [-1.685, 9.622, -16.6], [2.676, 6.551, -16.58], [-6.517, 7.374, -16.576], [-2.152, 4.33, -16.556], [0.009, 7.437, -15.134], [-3.834, 6.536, -15.107], [0.47, 3.432, -15.032], [-4.308, 10.465, -15.027], [-4.108, 3.923, -14.796], [-1.911, 2.35, -14.74], [-6.227, 5.453, -14.724], [0.246, 0.838, -14.618], [1.807, 5.48, -14.37], [-5.658, 8.427, -14.352], [-2.466, 8.539, -14.329], [-1.378, 5.483, -14.256], [-4.067, 6.091, -12.585], [-2.625, 3.758, -12.496], [2.888, 6.773, -12.347], [-6.63, 6.952, -12.304], [0.287, 5.702, -12.124], [-1.871, 7.566, -11.835], [-4.291, 10.663, -9.887], [-4.431, 4.858, -9.76], [0.089, 4.592, -9.696], [-2.119, 9.251, -9.622], [-2.264, 3.394, -9.578], [2.268, 3.233, -9.297], [-4.38, 12.102, -7.668], [-2.144, 1.564, -7.661], [-2.13, 7.644, -7.553], [0.035, 6.149, -7.53], [-4.319, 6.174, -7.496], [-6.55, 7.554, -7.492], [-4.324, 4.586, -5.405], [-4.324, 10.701, -5.405], [0.0, 4.586, -5.405], [-2.162, 9.172, -5.405], [-6.486, 9.172, -5.405], [-2.162, 3.057, -5.405], [-2.162, 7.643, -3.243], [-6.486, 7.643, -3.243], [-2.162, 1.529, -3.243], [-4.324, 6.115, -3.243], [-8.647, 6.115, -3.243], [0.0, 6.115, -3.243], [-4.324, 4.586, -1.081], [-4.324, 10.701, -1.081], [0.0, 4.586, -1.081], [-2.162, 9.172, -1.081], [-6.486, 9.172, -1.081], [-2.162, 3.057, -1.081], [-2.162, 7.643, 1.081], [-6.486, 7.643, 1.081], [-2.162, 1.529, 1.081], [-4.324, 6.115, 1.081], [-8.647, 6.115, 1.081], [0.0, 6.115, 1.081], [-4.324, 4.586, 3.243], [-4.324, 10.701, 3.243], [0.0, 4.586, 3.243], [-2.162, 9.172, 3.243], [-6.486, 9.172, 3.243], [-2.162, 3.057, 3.243], [-2.162, 7.643, 5.405], [-6.486, 7.643, 5.405], [-2.162, 1.529, 5.405], [-4.324, 6.115, 5.405], [-8.647, 6.115, 5.405], [0.0, 6.115, 5.405], [-4.297, 10.638, 7.493], [2.153, 3.094, 7.539], [-2.175, 3.057, 7.553], [-4.331, 4.574, 7.567], [-0.019, 4.586, 7.593], [-2.135, 9.087, 7.614], [-4.326, 12.203, 9.541], [-4.142, 6.187, 9.614], [-0.116, 6.256, 9.616], [-6.47, 7.619, 9.72], [2.161, 7.641, 9.741], [-2.156, 7.83, 9.909], [-4.478, 10.852, 11.793], [-0.296, 4.701, 11.982], [-3.953, 4.789, 11.99], [0.732, 1.851, 12.167], [-5.321, 8.119, 12.191], [-2.16, 2.608, 12.333], [3.741, 6.435, 13.97], [0.574, 6.388, 13.994], [-3.794, 9.414, 14.024], [-0.431, 9.385, 14.051], [-2.12, 4.836, 14.293], [-4.306, 6.378, 14.345], [0.03, 3.265, 14.377], [-6.457, 7.872, 14.583], [-1.923, 7.448, 14.69], [-6.668, 5.275, 14.771], [2.388, 4.388, 14.824], [-2.364, 2.236, 14.839], [-0.23, 5.237, 16.225], [-4.032, 4.449, 16.247], [0.232, 1.366, 16.289], [-4.52, 8.289, 16.294], [-4.295, 10.951, 16.58], [-2.125, 9.42, 16.592], [0.004, 7.887, 16.601], [2.168, 6.353, 16.63], [-2.642, 6.382, 17.146], [-5.926, 6.356, 17.191], [1.64, 3.301, 17.202], [-1.608, 3.318, 17.201], [-2.758, 10.845, 18.793], [1.558, 7.793, 18.801], [2.805, 4.925, 18.798], [-1.526, 7.997, 18.796], [-4.295, 8.64, 18.818], [0.006, 5.585, 18.781], [0.015, 1.018, 18.819], [-4.29, 4.093, 18.794], [1.645, 3.306, 20.434], [-2.682, 6.368, 20.426], [-5.938, 6.359, 20.434], [-1.61, 3.296, 20.438], [2.181, 6.362, 20.976], [-2.144, 9.419, 20.974], [-4.303, 10.948, 20.981], [0.018, 7.892, 20.981], [-4.544, 8.314, 21.357], [-0.22, 5.258, 21.34], [0.255, 1.349, 21.358], [-4.068, 4.407, 21.347], [2.42, 4.406, 22.785], [-1.908, 7.462, 22.778], [-6.705, 5.258, 22.787], [-2.381, 2.201, 22.791], [-6.469, 7.89, 23.161], [-2.143, 4.833, 23.157], [0.02, 3.307, 23.16], [-4.306, 6.361, 23.161], [3.806, 6.368, 23.707], [-0.518, 9.42, 23.701], [-3.769, 9.413, 23.708], [0.553, 6.354, 23.698], [-4.927, 7.789, 25.338], [-0.587, 4.73, 25.337], [0.633, 1.88, 25.343], [-3.697, 4.936, 25.334], [-6.484, 5.585, 25.337], [-2.145, 2.534, 25.345], [2.197, 4.083, 25.335], [-2.142, 7.139, 25.322]]}, "structure_relaxed_in_r2scan": {"lattice_angstrom": [[4.324, 6.115, 0.0], [-8.647, 6.115, 0.0], [-0.231, -2.111, 44.441]], "species": ["Ti", "Ti", "Ti", "Ti", "Ti", "Ti", "Ti", "Ti", "Ge", "Ge", "Ge", "Ge", "Ge", "Ge", "Ge", "Ge", "Ti", "Ti", "Ti", "Ti", "Ti", "Ti", "Ti", "Ti", "Ti", "Te", "Te", "Te", "Zn", "Te", "Te", "Te", "Te", "Zn", "Zn", "Zn", "Zn", "Te", "Te", "Zn", "Zn", "Te", "Te", "Te", "Te", "Zn", "Zn", "Zn", "Te", "Te", "Te", "Zn", "Zn", "Zn", "Te", "Te", "Te", "Zn", "Zn", "Zn", "Te", "Te", "Te", "Zn", "Zn", "Zn", "Te", "Te", "Te", "Zn", "Zn", "Zn", "Te", "Te", "Te", "Zn", "Zn", "Zn", "Te", "Zn", "Zn", "Te", "Te", "Zn", "Zn", "Zn", "Zn", "Te", "Te", "Te", "Te", "Te", "Te", "Zn", "Zn", "Ti", "Ti", "Ti", "Ti", "Ti", "Ti", "Ti", "Ti", "Ti", "Ge", "Ge", "Ge", "Ge", "Ge", "Ge", "Ge", "Ge", "Ti", "Ti", "Ti", "Ti", "Ti", "Ti", "Ti", "Ti", "Ge", "Ge", "Ge", "Ge", "Ti", "Ti", "Ti", "Ti", "Ti", "Ti", "Ti", "Ti", "Ti", "Ti", "Ti", "Ti", "Ge", "Ge", "Ge", "Ge", "Ge", "Ge", "Ge", "Ge", "Ti", "Ti", "Ti", "Ti", "Ti", "Ti", "Ti", "Ti", "Ge", "Ge", "Ge", "Ge", "Ti", "Ti", "Ti", "Ti"], "cartesian_positions_angstrom": [[0.796, 8.495, -17.523], [-0.282, 2.376, -17.501], [-4.589, 5.458, -17.446], [-3.544, 11.516, -17.472], [-1.891, 6.962, -16.945], [-4.075, 8.487, -16.921], [2.416, 3.899, -16.92], [0.264, 5.418, -16.908], [-1.666, 9.617, -16.615], [2.69, 6.546, -16.592], [-6.507, 7.366, -16.596], [-2.144, 4.317, -16.575], [0.011, 7.449, -15.123], [-3.779, 6.531, -15.094], [0.478, 3.421, -15.063], [-4.29, 10.453, -15.047], [-4.086, 3.933, -14.807], [-1.897, 2.336, -14.721], [-6.208, 5.452, -14.729], [0.267, 0.826, -14.625], [1.763, 5.519, -14.395], [-5.586, 8.343, -14.385], [-2.436, 8.576, -14.329], [-1.361, 5.436, -14.294], [-4.089, 6.062, -12.58], [-2.596, 3.768, -12.488], [2.867, 6.823, -12.391], [-6.642, 6.948, -12.305], [0.238, 5.646, -12.15], [-1.894, 7.6, -11.856], [-4.311, 10.669, -9.886], [-4.452, 4.856, -9.763], [0.076, 4.598, -9.691], [-2.153, 9.253, -9.612], [-2.277, 3.404, -9.593], [2.254, 3.253, -9.255], [-4.394, 12.098, -7.682], [-2.15, 1.574, -7.65], [-2.138, 7.639, -7.541], [0.037, 6.153, -7.54], [-4.329, 6.164, -7.514], [-6.557, 7.551, -7.471], [-4.324, 4.586, -5.405], [-4.324, 10.701, -5.405], [0.0, 4.586, -5.405], [-2.162, 9.172, -5.405], [-6.486, 9.172, -5.405], [-2.162, 3.057, -5.405], [-2.162, 7.643, -3.243], [-6.486, 7.643, -3.243], [-2.162, 1.529, -3.243], [-4.324, 6.115, -3.243], [-8.647, 6.115, -3.243], [0.0, 6.115, -3.243], [-4.324, 4.586, -1.081], [-4.324, 10.701, -1.081], [0.0, 4.586, -1.081], [-2.162, 9.172, -1.081], [-6.486, 9.172, -1.081], [-2.162, 3.057, -1.081], [-2.162, 7.643, 1.081], [-6.486, 7.643, 1.081], [-2.162, 1.529, 1.081], [-4.324, 6.115, 1.081], [-8.647, 6.115, 1.081], [0.0, 6.115, 1.081], [-4.324, 4.586, 3.243], [-4.324, 10.701, 3.243], [0.0, 4.586, 3.243], [-2.162, 9.172, 3.243], [-6.486, 9.172, 3.243], [-2.162, 3.057, 3.243], [-2.162, 7.643, 5.405], [-6.486, 7.643, 5.405], [-2.162, 1.529, 5.405], [-4.324, 6.115, 5.405], [-8.647, 6.115, 5.405], [0.0, 6.115, 5.405], [-4.301, 10.632, 7.483], [2.148, 3.078, 7.566], [-2.179, 3.061, 7.567], [-4.33, 4.58, 7.563], [-0.019, 4.583, 7.58], [-2.136, 9.08, 7.631], [-4.335, 12.174, 9.565], [-4.14, 6.198, 9.623], [-0.142, 6.26, 9.614], [-6.484, 7.602, 9.726], [2.156, 7.611, 9.71], [-2.158, 7.844, 9.914], [-4.485, 10.813, 11.796], [-0.266, 4.727, 11.992], [-3.935, 4.796, 11.995], [0.704, 1.863, 12.202], [-5.372, 8.135, 12.212], [-2.206, 2.495, 12.336], [3.681, 6.472, 13.968], [0.574, 6.418, 13.982], [-3.836, 9.413, 14.048], [-0.352, 9.342, 14.043], [-2.129, 4.823, 14.317], [-4.316, 6.387, 14.319], [0.023, 3.239, 14.34], [-6.455, 7.876, 14.642], [-1.933, 7.458, 14.698], [-6.676, 5.284, 14.767], [2.37, 4.395, 14.847], [-2.356, 2.228, 14.866], [-0.225, 5.237, 16.219], [-4.046, 4.458, 16.247], [0.208, 1.378, 16.29], [-4.504, 8.296, 16.311], [-4.288, 10.96, 16.593], [-2.122, 9.438, 16.596], [0.008, 7.901, 16.588], [2.171, 6.356, 16.643], [-2.644, 6.379, 17.142], [-5.927, 6.377, 17.191], [1.628, 3.29, 17.226], [-1.618, 3.331, 17.18], [-2.746, 10.866, 18.792], [1.564, 7.816, 18.795], [2.798, 4.917, 18.8], [-1.528, 7.991, 18.785], [-4.267, 8.661, 18.819], [0.022, 5.612, 18.776], [-0.006, 1.007, 18.813], [-4.303, 4.078, 18.788], [1.658, 3.317, 20.452], [-2.671, 6.379, 20.429], [-5.936, 6.362, 20.442], [-1.601, 3.292, 20.441], [2.185, 6.37, 20.964], [-2.137, 9.424, 20.961], [-4.298, 10.952, 20.97], [0.021, 7.897, 20.963], [-4.539, 8.317, 21.35], [-0.218, 5.263, 21.328], [0.265, 1.355, 21.345], [-4.059, 4.415, 21.338], [2.431, 4.417, 22.786], [-1.902, 7.472, 22.775], [-6.701, 5.259, 22.783], [-2.381, 2.206, 22.785], [-6.462, 7.894, 23.162], [-2.137, 4.84, 23.157], [0.026, 3.312, 23.151], [-4.302, 6.365, 23.159], [3.814, 6.382, 23.687], [-0.508, 9.431, 23.68], [-3.771, 9.414, 23.684], [0.559, 6.351, 23.671], [-4.906, 7.803, 25.33], [-0.568, 4.745, 25.323], [0.627, 1.882, 25.33], [-3.7, 4.93, 25.326], [-6.463, 5.616, 25.322], [-2.128, 2.565, 25.328], [2.189, 4.062, 25.323], [-2.152, 7.113, 25.316]]}}], "notes_on_the_results": {"notes": ["in cell 1 the two interfaces together are rich in the semiconductor's anions, as the search could choose among a face's endings and add atoms; a real contact with fewer to draw on could have another barrier", "the search could add or remove atoms at the chemical potentials given, as if from a reservoir, and the interface energy includes what that gained; had the two crystals been their only source, with pure elements left over, the same cells would give 1.38 J/m², or less if those elements reacted in turn", "the calculated gap is 0.2 to 0.4 eV narrower than the measured one"]}, "run_times": ["structure search with the learned potential PET-MAD (160 atoms): 755 s on 16 vCPUs (Intel Xeon).", "r²SCAN relaxation in our DFT code (160 atoms): 407 s on 16 vCPUs (AMD EPYC).", "r²SCAN single point in our DFT code (160 atoms): 715 s on 60 vCPUs (AMD EPYC)."]}